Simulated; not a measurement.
{"formula": "BaZrS3", "space_group": "Pnma", "property": "the gap in a hybrid whose exact exchange follows the crystal's screening at every distance", "method": {"name": "a range-separated dielectric-dependent hybrid, starting from the crystal as relaxed in r²SCAN+rVV10", "program": "dft", "run_in": "DD-RSH-CAM with spin–orbit coupling", "in_general": "DD-RSH-CAM (Chen et al., 2018, Phys. Rev. Materials 2, 073803) has full exact exchange at short range, and at long range a share 1/ε∞, by r²SCAN. Elements beyond Ni bring spin–orbit coupling, except beside some lanthanides. Zero-point motion is omitted. On 37 semiconductors without O or Cu, at measured cells, its mean error was 0.16 eV, and plain HSE06's 0.22. Many oxides' gaps are 0.5 to 1 eV too wide. The DFT code gives the permittivity, the screening and the levels. Our own scripts fit the range, and find the band edges, taking levels between the k-mesh's points from a like hybrid of shorter range.", "caveats": ["Where a band edge is made of d levels whose shell isn't full, DD-RSH-CAM's gap can be far too wide: by 1 to 3 eV in the monoxides from MnO to NiO (Liu et al., 2020, J. Phys.: Condens. Matter 32, 015502). In our tests it is 0.7 eV too wide in TiO₂, whose shell is empty, and in LiCoO₂, whose cobalt has no moment, it is 6.5 eV where HSE06 gives 4.2."]}, "notes": ["Where a band edge is made of d levels whose shell isn't full, DD-RSH-CAM's gap can be far too wide: by 1 to 3 eV in the monoxides from MnO to NiO (Liu et al., 2020, J. Phys.: Condens. Matter 32, 015502). In our tests it is 0.7 eV too wide in TiO₂, whose shell is empty, and in LiCoO₂, whose cobalt has no moment, it is 6.5 eV where HSE06 gives 4.2."], "values": {"band_gap_by_DD-RSH-CAM_in_eV": 1.94, "excess_of_the_least_direct_gap_over_the_band_gap_by_DD-RSH-CAM_in_eV": 0, "electronic_permittivity_by_r²SCAN": 8.26, "inverse_range_of_the_screening_in_Å⁻¹": 1.26}, "structure": {"cell": {"a": 7.098, "b": 9.993, "c": 7.011}, "sites": [["Ba", "4c", 0.0467, 0.25, 0.4902], ["Zr", "4a", 0, 0, 0], ["S", "4c", 0.4951, 0.25, 0.5633], ["S", "8d", 0.2105, 0.533, 0.7105]], "relaxed_in": "r²SCAN+rVV10", "starting_structure": "a calculated one from the Materials Project"}, "notes_on_the_results": {"notes": ["The DFT code calculated the crystal as relaxed in r²SCAN+rVV10, with no atom moved, and made its orbitals self-consistent in the dielectric-dependent hybrid DD-RSH-CAM. Here its share of exact exchange falls from 100% at short range to 12.1% at long range, and the rest is PBE's. The share is half way down when two electrons are 0.38 Å apart.", "The share at long range is the inverse of the electronic permittivity, which by perturbation theory in r²SCAN is 8.26, the mean of the principal values 8.19, 8.29 and 8.32.", "The inverse range, μ = 1.26 Å⁻¹, is fitted to the screening, as calculated at 2050 wavevectors in the random-phase approximation on r²SCAN's bands.", "Band gap in DD-RSH-CAM, with spin–orbit coupling: 1.94 eV, direct, at Γ. Without the coupling the band gap is 1.99 eV. The change that the coupling makes was found on a coarser k-mesh."]}, "run_times": {"this_calculation": ["r²SCAN DFPT permittivity and Born charges with their ground state (20 atoms, 72 k-points, further k-points of its own for the field's response): 1.7 min on 16 vCPUs (AMD EPYC).", "RPA@r²SCAN dielectric matrix at one q-point with its ground state (20 atoms, 2 k-points, 2,074 empty bands, 150 eV screening cutoff): 65 s on 16 vCPUs (AMD EPYC).", "DD-RSH-CAM single point (20 atoms, 32 k-points): 2.9 min on 32 vCPUs (Intel Xeon).", "DD-RSH-CAM single point (20 atoms, 8 k-points): 3.1 min on 16 vCPUs (Intel Xeon).", "DD-RSH-CAM's screened stand-in single point with band energies (20 atoms, 32 k-points, bands at 4 k-points): 2.0 min on 32 vCPUs (AMD EPYC).", "DD-RSH-CAM's screened stand-in single point with band energies (20 atoms, 8 k-points, bands at 8 k-points): 1.9 min on 16 vCPUs (AMD EPYC).", "r²SCAN+SOC single point with band energies (20 atoms, 18 k-points, with a search for the band edges over many further k-points): 15 s on 16 vCPUs (AMD EPYC).", "DD-RSH-CAM+SOC single point (20 atoms, 8 k-points): 11 min on 16 vCPUs (AMD EPYC).", "Together these used 7.6 vCPU-hours."]}}